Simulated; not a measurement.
{"formula": "CrVF5", "space_group": "C2/c", "property": "infrared spectrum", "method": {"name": "r²SCAN+U (U = 1 eV on Cr and 1 eV on V), from the harmonic vibrations at Γ and the Born charges, with those charges from Berry phases, and with the electronic permittivity in HSE06", "program": "dft", "known_error": "In our tests of r²SCAN on 200 measured infrared and Raman lines of 41 crystals, half of the frequencies were within 1.6% and nine in ten within 7%, soft ones worst, but no intensity was compared with a measurement; none of those tests was on a magnet."}, "notes": ["In our tests HSE06's electronic permittivity was 5% below the measured one in MnO, and 7 to 25% below PBEsol+U's in four oxides.", "By symmetry, the optical modes are 8Ag + 10Bg, seen in Raman spectra alone; and 10Au + 11Bu, seen in infrared spectra alone.", "Only a few kinds of bond are examined in naming a mode's motion, so it may also stretch others.", "The lines are at their harmonic, transverse frequencies. Stability away from Γ wasn't calculated. Intensities are areas, averaged over directions and for a mole of the formula as it's written. A relative one has the largest as 100, and is null where symmetry forbids the line. Brackets give the direction of the field that is absorbed. Only the main shares of the kinetic energy are given.", "The remaining notes are on the crystal's structure and ground state.", "In our tests on five chlorides and bromides, the gap in r²SCAN with a U was up to 1.5 eV too narrow. We have tested no fluoride, whose gap may be several eV too narrow.", "r²SCAN+U can choose the wrong magnetic order, or give one to a crystal that really has none."], "caution": "The crystal's structure or ground state is in some doubt; see the notes after the results.", "structure": {"cell": {"a": 8.603, "b": 6.305, "c": 7.544, "beta": 116.8}, "sites": [["Cr", "4e", 0, 0.4599, 0.25], ["V", "4a", 0, 0, 0], ["F", "4e", 0, 0.1135, 0.25], ["F", "8f", 0.0255, 0.2925, 0.9555], ["F", "8f", 0.2466, 0.0388, 0.6367]], "relaxed_in": "r²SCAN+U (U = 1 eV on Cr and 1 eV on V)", "starting_structure": "a calculated one from the Alexandria database"}, "values": {"infrared_active_lines": 21, "strongest_line_cm-1": 552, "its_intensity_km_per_mol": 965, "total_intensity_km_per_mol": 2531, "highest_polar_longitudinal_frequency_cm-1": 734, "lines": [{"frequency_cm-1": 37, "symmetry": "Bg", "relative_intensity": null, "raman_active": true, "kinetic_energy": "F 98%"}, {"frequency_cm-1": 81, "symmetry": "Bg", "relative_intensity": null, "raman_active": true, "kinetic_energy": "F 94%"}, {"frequency_cm-1": 96, "symmetry": "Ag", "relative_intensity": null, "raman_active": true, "kinetic_energy": "F 99%"}, {"frequency_cm-1": 98, "symmetry": "Bu (⊥ b)", "relative_intensity": 2, "raman_active": false, "kinetic_energy": "F 73%, V 18%"}, {"frequency_cm-1": 110, "symmetry": "Bg", "relative_intensity": null, "raman_active": true, "kinetic_energy": "F 86%"}, {"frequency_cm-1": 129, "symmetry": "Au (∥ b)", "relative_intensity": 0, "raman_active": false, "kinetic_energy": "F 96%"}, {"frequency_cm-1": 137, "symmetry": "Bu (⊥ b)", "relative_intensity": 6, "raman_active": false, "kinetic_energy": "F 51%, Cr 41%"}, {"frequency_cm-1": 139, "symmetry": "Ag", "relative_intensity": null, "raman_active": true, "kinetic_energy": "F 94%"}, {"frequency_cm-1": 153, "symmetry": "Bu (⊥ b)", "relative_intensity": 5, "raman_active": false, "kinetic_energy": "F 65%, Cr 25%"}, {"frequency_cm-1": 157, "symmetry": "Ag", "relative_intensity": null, "raman_active": true, "kinetic_energy": "F 99%"}, {"frequency_cm-1": 167, "symmetry": "Au (∥ b)", "relative_intensity": 2, "raman_active": false, "kinetic_energy": "F 96%"}, {"frequency_cm-1": 193, "symmetry": "Bg", "relative_intensity": null, "raman_active": true, "kinetic_energy": "Cr 60%, F 40%"}, {"frequency_cm-1": 194, "symmetry": "Bu (⊥ b)", "relative_intensity": 2, "raman_active": false, "kinetic_energy": "F 96%"}, {"frequency_cm-1": 197, "symmetry": "Ag", "relative_intensity": null, "raman_active": true, "kinetic_energy": "Cr 70%, F 30%"}, {"frequency_cm-1": 201, "symmetry": "Au (∥ b)", "relative_intensity": 12, "raman_active": false, "kinetic_energy": "F 76%, Cr 22%"}, {"frequency_cm-1": 211, "symmetry": "Au (∥ b)", "relative_intensity": 0, "raman_active": false, "kinetic_energy": "F 79%, V 19%"}, {"frequency_cm-1": 224, "symmetry": "Bu (⊥ b)", "relative_intensity": 6, "raman_active": false, "kinetic_energy": "F 71%, V 24%"}, {"frequency_cm-1": 242, "symmetry": "Bu (⊥ b)", "relative_intensity": 7, "raman_active": false, "kinetic_energy": "F 80%"}, {"frequency_cm-1": 243, "symmetry": "Bg", "relative_intensity": null, "raman_active": true, "kinetic_energy": "F 75%, Cr 25%"}, {"frequency_cm-1": 263, "symmetry": "Bg", "relative_intensity": null, "raman_active": true, "kinetic_energy": "Cr 53%, F 47%"}, {"frequency_cm-1": 263, "symmetry": "Ag", "relative_intensity": null, "raman_active": true, "kinetic_energy": "F 84%, Cr 16%"}, {"frequency_cm-1": 278, "symmetry": "Au (∥ b)", "relative_intensity": 3, "raman_active": false, "kinetic_energy": "F 44%, V 32%, Cr 24%", "motion": "stretches Cr–F"}, {"frequency_cm-1": 279, "symmetry": "Bg", "relative_intensity": null, "raman_active": true, "kinetic_energy": "F 76%, Cr 24%"}, {"frequency_cm-1": 287, "symmetry": "Au (∥ b)", "relative_intensity": 4, "raman_active": false, "kinetic_energy": "V 48%, F 31%, Cr 22%"}, {"frequency_cm-1": 296, "symmetry": "Bu (⊥ b)", "relative_intensity": 11, "raman_active": false, "kinetic_energy": "F 53%, V 46%"}, {"frequency_cm-1": 316, "symmetry": "Au (∥ b)", "relative_intensity": 2, "raman_active": false, "kinetic_energy": "F 57%, V 43%"}, {"frequency_cm-1": 329, "symmetry": "Ag", "relative_intensity": null, "raman_active": true, "kinetic_energy": "F 94%", "motion": "stretches Cr–F"}, {"frequency_cm-1": 383, "symmetry": "Bu (⊥ b)", "relative_intensity": 0, "raman_active": false, "kinetic_energy": "V 50%, Cr 45%"}, {"frequency_cm-1": 427, "symmetry": "Au (∥ b)", "relative_intensity": 5, "raman_active": false, "kinetic_energy": "V 63%, F 33%", "motion": "stretches V–F"}, {"frequency_cm-1": 466, "symmetry": "Bg", "relative_intensity": null, "raman_active": true, "kinetic_energy": "F 99%", "motion": "stretches V–F"}, {"frequency_cm-1": 472, "symmetry": "Bu (⊥ b)", "relative_intensity": 33, "raman_active": false, "kinetic_energy": "F 61%, V 38%", "motion": "stretches V–F"}, {"frequency_cm-1": 489, "symmetry": "Ag", "relative_intensity": null, "raman_active": true, "kinetic_energy": "F 99%", "motion": "stretches V–F and Cr–F"}, {"frequency_cm-1": 497, "symmetry": "Bg", "relative_intensity": null, "raman_active": true, "kinetic_energy": "F 96%", "motion": "stretches V–F"}, {"frequency_cm-1": 501, "symmetry": "Bu (⊥ b)", "relative_intensity": 6, "raman_active": false, "kinetic_energy": "F 72%, V 28%", "motion": "stretches V–F"}, {"frequency_cm-1": 525, "symmetry": "Au (∥ b)", "relative_intensity": 52, "raman_active": false, "kinetic_energy": "F 62%, V 38%", "motion": "stretches V–F"}, {"frequency_cm-1": 552, "symmetry": "Bu (⊥ b)", "relative_intensity": 100, "raman_active": false, "kinetic_energy": "F 77%", "motion": "stretches V–F and Cr–F"}, {"frequency_cm-1": 599, "symmetry": "Ag", "relative_intensity": null, "raman_active": true, "kinetic_energy": "F 100%", "motion": "stretches V–F and Cr–F"}, {"frequency_cm-1": 606, "symmetry": "Au (∥ b)", "relative_intensity": 4, "raman_active": false, "kinetic_energy": "F 78%, V 22%", "motion": "stretches V–F"}, {"frequency_cm-1": 610, "symmetry": "Bg", "relative_intensity": null, "raman_active": true, "kinetic_energy": "F 90%", "motion": "stretches Cr–F and V–F"}]}, "ground_state": {"method": "r²SCAN+U", "program": "dft", "energy_above_hull_meV_per_atom": 68, "magnetic_order": "antiferromagnetic"}, "notes_on_the_results": {"notes": ["The Born charges, as means over directions and each element's atoms, are 2.40 for Cr, 3.51 for V and −1.18 for F. A line's dipole needn't follow from the mean Born charges, since their principal values run from −2.48 to −0.49 for F.", "The remaining notes are on the crystal's structure and ground state.", "Another structure of this formula, one built by analogy in space group C2/c too but with its atoms arranged differently, lies 12 meV per atom below the crystal."]}, "run_times": {"this_property": ["r²SCAN+U finite-difference Γ-point phonons with their ground state (28 atoms, 120 k-points, spin-polarised): 27 min on 16 vCPUs (Intel Xeon).", "r²SCAN+U single point with Berry-phase polarisation, 22 runs (28 atoms, 150 k-points, spin-polarised): 33 s to 4.4 min each on 16 vCPUs, summing to 59 min.", "HSE06 single point (28 atoms, 24 k-points, spin-polarised): 9.8 min on 16 vCPUs (Intel Xeon).", "HSE06 DFPT permittivity and Born charges with their ground state (28 atoms, 24 k-points, further k-points of its own for the field's response, spin-polarised): 12 min on 32 vCPUs (Intel Xeon).", "Together these used 32 vCPU-hours."]}}